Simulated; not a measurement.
{"material": "amorphous Si₅₆Al₃₀P₁₄ oxide", "family": "silicate glasses and oxynitrides", "design": {"base": "Si", "second": "P", "second_percent": 14, "third": "Al", "third_percent": 30, "fourth": null, "fourth_percent": 0, "nitrogen": 0}, "nominal_atomic_percent": {"Al": 10.27, "O": 65.75, "P": 4.79, "Si": 19.18}, "method": "The learned potential PET-MAD-S 1.6 cooled 6 melts of about 100 atoms (starting temperature 3900 to 4400 K) at 86 to 97 K/ps, with its pressure corrected to DFT's, to 45% of their starting temperature, and then to 300 K in a few ps. r²SCAN+rVV10 then relaxed each glass's atoms and volume at 0 K. Springs kept the hot anions from pairing. So fast a quench leaves more disorder than a real glass has, and the composition may really crystallise or unmix. VASP then calculated the cells in r²SCAN+rVV10 at one k-point, without spin. A learned potential proposes how the ions follow a strain or a field, and directions in which it slides are pinned. That can leave one cell's modulus a fifth too high. The moduli are Voigt's averages, an upper bound. Neighbours are counted within 1.32 times the cation's usual distance to its three nearest anions, and their means are over the cations. The mean bond length averages each kind of bond's median. The formation energy is from the elements' crystals and molecules, with no correction. The electrons' responses are plain r²SCAN's. The spectrum is of independent electrons on a finer mesh, with the empty bands raised by HSE06's shift. Tauc's line is fitted where α is 30,000 to 200,000 per cm, and no gap is given where it ends well below the cells' lowest transitions. The index is at 633 nm, from ε∞ in a finite field, with that spectrum's dispersion.", "check_against_measurements": {"summary": "Against measurements on dense films and bulk glasses of oxides and oxynitrides, this method's mean error, and its root-mean-square error in a change, were: density 1% low and 5% (45 cases); Young's modulus 18% low and 21% (29 cases); index 1% high and 3% (34 cases); dielectric constant κ 3% low and 37% (76 cases); Tauc gap 13% low and 23% (31 cases, and 1 with no value). Over amorphous materials of all sorts, they were 1% high and 2% for 50 bond lengths, and 1% high and 13% for 53 coordination numbers. No formation energy or thermal conductivity was compared.", "properties": {"density": {"bar": "met", "least_change_taken_as_resolved": "12%"}, "Young's modulus": {"bar": "missed, with an error in a change of 21% (23% among films), against a bar of 11% and 64% for predicting no change", "least_change_taken_as_resolved": "26%"}, "refractive index": {"bar": "missed, with an error in a change of 4.1% among films, against a bar of 3.5% and 19% for predicting no change", "least_change_taken_as_resolved": "7%"}, "dielectric constant κ": {"bar": "missed, with an error in a change of 37% (45% among films), against a bar of 15% and 90% for predicting no change", "least_change_taken_as_resolved": "57%"}, "Tauc gap": {"bar": "missed, with an error in a change of 23%, against a bar of 9% and 39% for predicting no change", "least_change_taken_as_resolved": "26%"}, "mean bond length": {"bar": "missed, with an error in a change of 2.7% among films, against a bar of 2% and 22% for predicting no change", "least_change_taken_as_resolved": "4%"}, "mean coordination number": {"bar": "missed, with an error in a change of 13% (15% among films), against a bar of 10% and 69% for predicting no change", "least_change_taken_as_resolved": "17%"}}}, "density_g_per_cm3": {"mean": 2.347, "standard_error": 0.037, "cells": 6}, "youngs_modulus_gpa": {"mean": 72.453, "standard_error": 4.228, "cells": 6}, "refractive_index": {"mean": 1.501, "standard_error": 0.006, "cells": 4}, "static_dielectric_constant": {"mean": 4.414, "standard_error": 0.076, "cells": 4}, "tauc_gap_ev": {"mean": 7.142, "standard_error": 0.035, "cells": 4}, "mean_coordination": {"mean": 4.039, "standard_error": 0.012, "cells": 6}, "mean_bond_length_angstrom": {"mean": 1.648, "standard_error": 0.002, "cells": 6}, "formation_energy_ev_per_atom": {"mean": -2.931, "standard_error": 0.005, "cells": 6}, "neighbours": {"Al": {"O": {"number": 4.131, "median_distance_angstrom": 1.759}}, "O": {"Al": {"number": 0.64, "median_distance_angstrom": 1.759}, "P": {"number": 0.294, "median_distance_angstrom": 1.529}, "Si": {"number": 1.168, "median_distance_angstrom": 1.618}}, "P": {"O": {"number": 4.0, "median_distance_angstrom": 1.529}}, "Si": {"O": {"number": 4.0, "median_distance_angstrom": 1.618}}}, "spectrum": {"note": "Near and below the gap it includes the defect states that so fast a quench leaves.", "photon_energy_ev": [6.1, 6.6, 7.1, 7.6, 8.1, 8.6, 9.1, 9.6, 10.1], "epsilon_2": [0.001, 0.004, 0.02, 0.069, 0.149, 0.276, 0.463, 0.7, 0.945]}, "notes_on_the_results": {"remarks": ["HSE06's highest filled and lowest empty levels at Γ, which may be a defect's, lie 6.17, 6.09, 6.37, 6.42 eV apart in the cells. It puts the six levels on each side of the gap 1.15 eV further apart, on average, than r²SCAN does.", "Tauc's line is fitted to the cells' mean r²SCAN spectrum of independent electrons, raised by that much, where α is 30,000 to 200,000 cm⁻¹. α first reaches 10,000 cm⁻¹ at 7.35 eV and 100,000 cm⁻¹ at 8.95 eV.", "The cells' own indices are 1.510, 1.511, 1.498, 1.484, and those cells' mean density is 2.394 g/cm³."]}, "run_times": ["melt and quench on the learned potential PET-MAD-S 1.6, 2 runs (102 atoms): 3,946 to 3,976 s each on 4 vCPUs (Intel Xeon).", "r²SCAN+rVV10 relaxation in VASP, 6 runs (97 to 102 atoms): 335 to 932 s each on 16 vCPUs (AMD EPYC, Intel Xeon).", "r²SCAN response to a field in VASP, 4 runs (97 to 102 atoms): 711 to 1,634 s each on 16 vCPUs (AMD EPYC, Intel Xeon).", "r²SCAN+rVV10 force constants in VASP, 4 runs (97 to 102 atoms): 444 to 642 s each on 16 vCPUs (AMD EPYC, Intel Xeon).", "r²SCAN+rVV10 elastic constants in VASP, 6 runs (97 to 102 atoms): 574 to 1,119 s each on 16 vCPUs (AMD EPYC, Intel Xeon).", "HSE06 levels in VASP, 4 runs (97 to 102 atoms): 93 to 120 s each on 16 vCPUs (AMD EPYC).", "r²SCAN optical spectrum in VASP, 4 runs (97 to 102 atoms): 362 to 633 s each on 16 vCPUs (AMD EPYC, Intel Xeon).", "melt and quench on the learned potential PET-MAD-S 1.6 (with VASP's single points, to correct its pressure), 4 runs (97 to 102 atoms): 5,242 to 6,577 s each on 4 vCPUs (AMD EPYC).", "r²SCAN response to a field in VASP (again, by damped steps, as the Born charges had missed their sum rule) (97 atoms): 1,944 s on 16 vCPUs (AMD EPYC)."]}